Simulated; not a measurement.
{"formula": "TaV3Te8", "space_group": "R-3m", "property": "magnetic ground state among collinear orders", "method": {"name": "r²SCAN+rVV10", "program": "dft", "known_error": "On metals of V to Ni other than oxides and halides in our tests, it told rightly whether a magnet has a net moment or is an antiferromagnet in 82 of 96, made strong magnets' net moments 14% too large on average, and gave moments to 13 of 22 that have no magnetic order. Its competing phases and elements may have used any of our builds. Put on one zero, their energies agreed within 0.13 meV per atom in nine of ten, but about one magnetic run in fifty ended in another state."}, "notes": ["The moments are spins alone, and a site's is that within a sphere whose radius is about 0.4 of its atom's shortest bond.", "A label such as Te2 counts that element's sites, in the structure's order.", "The values with spin–orbit coupling rest on a further run, with no atom moved and the spins started along c. All the others leave it out.", "The polarisation is averaged over about 0.1 eV.", "Moments that are too large can reverse the polarisation's sign, as they do in iron.", "In our tests, without rVV10, r²SCAN made most magnetic metals' net moments too large, a few by over half. A weak moment can be several times too large, and even a large one may not be real."], "caution": "Some of these results are doubtful; see the notes after them.", "values": {"magnetic_order": "ferromagnetic", "kind_of_order_is_decided_in_this_method": false, "net_moment_μB_per_formula_unit": 4.92, "magnetisation_T": 0.18, "site_moments_μB": {"Ta": 0.11, "V": 1.74, "Te2": -0.11, "Te1": -0.13, "Te3": -0.08, "Te4": -0.1}, "spin_polarisation_at_fermi_level_percent": 64, "with_spin_orbit": {"sizes_of_spin_moments_μB": {"V": 1.77}, "net_spin_moment_μB_per_formula_unit": 5.07}, "without_it_on_the_same_k_points": {"sizes_of_spin_moments_μB": {"V": 1.75}, "net_spin_moment_μB_per_formula_unit": 5.0}, "list_of_orders_from_another_structure_or_filling": [{"order": "parallel spins", "energy_meV_per_magnetic_atom": 0}, {"order": "spins opposed in none of the V–V pairs at 3.69 Å and all at 7.23 Å", "energy_meV_per_magnetic_atom": 2.1}, {"order": "spins opposed in 2/3 of the V–V pairs at 3.69 Å and 1/3 at 7.23 Å", "energy_meV_per_magnetic_atom": 20}, {"order": "spins opposed in 1/3 of the V–V pairs at 3.69 Å and 1/6 at 7.23 Å", "energy_meV_per_magnetic_atom": 20}]}, "structure": {"cell": {"a": 7.388, "c": 41.453}, "sites": [["Ta", "6c", 0, 0, 0.2492], ["V", "18h", 0.1499, 0.8501, 0.0832], ["Te", "6c", 0, 0, 0.1286], ["Te", "6c", 0, 0, 0.3812], ["Te", "18h", 0.1616, 0.8384, 0.4566], ["Te", "18h", 0.1658, 0.8342, 0.9597]], "relaxed_in": "r²SCAN+rVV10", "starting_structure": "a calculated one from the Alexandria database"}, "ground_state": {"method": "r²SCAN+rVV10", "program": "dft", "energy_above_hull_meV_per_atom": 65}, "notes_on_the_results": {"notes": ["By their coarse meshes of k-points, the list's energies can be several meV off.", "The runs in the list of orders had another structure, spin state or filling of the orbitals than the ground state, so their energies don't measure the coupling of its spins.", "The crystal's relaxation began in space group R-3m with 12 atoms in the primitive cell, and didn't keep that symmetry.", "The magnetic order is undecided, since the lowest states are too close to rank with confidence. One of them has opposed spins and no net moment, and the values are for another.", "This is the lowest state found from nine collinear starts. The list's distances and energies, per V, are from rougher runs with fewer k-points, on the structure to which parallel spins first relaxed. With the two compared states relaxed and with the full k-points, the best other state (spins opposed in 1/3 of the pairs at 3.69 Å and 1/6 at 7.23 Å) lies 2.9 meV per V higher. The list leaves out further states, from +22 up.", "Parallel spins gain 50 meV per V by a distortion that changes the crystal's symmetry, to which an opposed order led, and the comparison allows for that."]}}